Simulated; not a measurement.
{"formula": "PbZn4SiTeO10", "space_group": "Pnma", "property": "orbital make-up of the electronic states", "method": {"name": "r²SCAN, with Löwdin's projections of the states", "program": "our DFT code", "known_error": "In our tests on 61 crystals, our DFT code and VASP agreed within 0.05 eV on a centre and 1 point on a share nine times in ten, but another choice of orbitals often changes a share by 10 to 60% of itself, and typically moves a centre by 0.1 eV, or by 0.3 for an early metal's d and 0.7 for a metal's p."}, "notes": ["Our DFT code projects the states on free atoms' orbitals, made orthogonal by Löwdin's method, and our own script averages over energy, so counts and shares are approximate.", "A shell's centre is the mean energy of the middle 80% of its filled states, over all its element's atoms, and its marks are the means around their 10% and 90% points. Its count includes its share of the bonds, so a formally empty shell has one too.", "What a shell has below the lowest energy that is counted, as in the 2s bands of N, O and F, is left out, so its count can be short.", "In our tests against measurement (in arXiv:1505.05245 and arXiv:2007.11150), r²SCAN put the d states of Zn and Cd 1.6 to 3.2 eV too high.", "Energies are from the valence-band top, and states are counted down to −12 eV, or −17 for Pb 6s, Zn 3d and Te 5s. A shell may have gaps between its marks, so its centre is a mean and needn't be a level. Weight in a distant band can pull a mark far out, and the centre too.", "The shares of the highest filled and the lowest empty state are means over any states that are degenerate with them. Those within 0.3 eV can differ, since a flatter band nearby can outweigh that state.", "These states are calculated without spin–orbit coupling, which would split Pb 6p and Te 5p.", "The remaining notes are on the crystal's structure and ground state.", "The gap in r²SCAN is typically 20 to 30% too narrow, by our tests."], "caution": "Some of these results are doubtful; see the notes after them.", "structure": {"cell": {"a": 6.539, "b": 15.584, "c": 8.28}, "sites": [["Pb", "4c", 0.0566, 0.25, 0.0881], ["Zn", "8d", 0.0273, 0.5661, 0.6215], ["Zn", "8d", 0.2147, 0.6358, 0.271], ["Si", "4c", 0.0662, 0.25, 0.5108], ["Te", "4a", 0, 0, 0], ["O", "4c", 0.1948, 0.25, 0.3437], ["O", "4c", 0.22, 0.25, 0.668], ["O", "8d", 0.0247, 0.0858, 0.8296], ["O", "8d", 0.0255, 0.0896, 0.1581], ["O", "8d", 0.0834, 0.6664, 0.4813], ["O", "8d", 0.2075, 0.0148, 0.5058]], "relaxed_in": "r²SCAN", "starting_structure": "a calculated one from the Materials Project"}, "values": {"filled_shells": {"Pb 6s": {"electrons_per_atom": 1.9, "centre_eV": -4.96, "lower_mark_eV": -7.2, "upper_mark_eV": -0.2}, "Pb 6p": {"electrons_per_atom": 0.9, "centre_eV": -3.09, "lower_mark_eV": -5.3, "upper_mark_eV": -0.7}, "Zn 3d": {"electrons_per_atom": 9.9, "centre_eV": -4.33, "lower_mark_eV": -5.6, "upper_mark_eV": -2.1}, "Si 3p": {"electrons_per_atom": 0.9, "centre_eV": -4.55, "lower_mark_eV": -6.2, "upper_mark_eV": -2.2}, "Te 5s": {"electrons_per_atom": 0.7, "centre_eV": -9.81, "lower_mark_eV": -10.1, "upper_mark_eV": -7.0}, "Te 5p": {"electrons_per_atom": 1.2, "centre_eV": -5.57, "lower_mark_eV": -6.7, "upper_mark_eV": -2.6}, "O 2p": {"electrons_per_atom": 5.2, "centre_eV": -2.83, "lower_mark_eV": -6.2, "upper_mark_eV": -0.6}}, "shares_within_0.3_eV_of_the_valence_band_top_percent": {"O 2p": 76, "Pb 6s": 11, "Zn 3d": 8, "Pb 6p": 3, "the rest": 2}, "shares_within_0.3_eV_of_the_conduction_band_bottom_percent": {"O 2p": 28, "Te 5s": 18, "Pb 6p": 5, "Pb 6s": 2, "Zn 3d": 1, "the rest": 46}, "shares_of_the_highest_filled_state_percent": {"O 2p": 88, "Zn 3d": 11, "the rest": 1}, "shares_of_the_lowest_empty_state_percent": {"O 2p": 25, "Te 5s": 17, "Pb 6s": 4, "Pb 6p": 1, "Zn 3d": 1, "the rest": 53}}, "ground_state": {"method": "r²SCAN", "program": "our DFT code", "energy_above_hull_meV_per_atom": 0, "magnetic_order": "none"}, "notes_on_the_results": {"notes": ["The rest of the states lies in shells that aren't named, such as most elements' outer s, or in no orbital, as between the atoms. At the conduction-band bottom it is so large that the named shells are a poor description. Most metals' empty p shells aren't projected on, so their neighbours' counts and shares take in part of that weight."]}, "run_times": {"this_property": ["Our DFT code, r²SCAN single point with density of states (68 atoms, 36 k-points, 252-point k-mesh for the density of states): 2.7 min on 16 vCPUs (AMD EPYC)."]}}